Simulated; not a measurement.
{"formula": "Ba2CuTeO6", "space_group": "C2/m", "property": "relaxed structure and ground state", "method": {"name": "vdW-DF3-opt2", "program": "VASP 6.6.1", "in_general": "The crystal is relaxed with density functional theory in VASP, a plane-wave PAW code, using vdW-DF3-opt2, a nonlocal van der Waals functional, with spin. DFT starts from a learned potential's guess (PET-MAD or PET-OMat) where that lies near the starting structure, and from the starting structure too where the guess goes far. A few collinear magnetic orders are tried wherever a moment survives, and the relaxation keeps the starting symmetry unless such an order lowers it. All this is at 0 K, for perfectly ordered crystals, without zero-point energy, spin–orbit coupling or a Hubbard U. VASP gives the energies, forces and stresses, and our own optimiser moves the atoms and the cell, with the stress corrected for the finite cutoff."}, "values": {"volume_Å3_per_atom": 14.3, "density_g_per_cm3": 6.52, "formation_energy_eV_per_atom": -1.973, "band_gap_eV": 0.57, "least_direct_gap_eV": 0.64, "magnetic_order": "antiferromagnetic", "net_spin_moment_μB_per_formula_unit": 0.0, "largest_atomic_spin_moment_μB": 0.52}, "structure": {"cell": {"a": 10.297, "b": 5.716, "c": 10.191, "beta": 107.55}, "sites": [["Ba", "4i", 0.1297, 0, 0.382], ["Ba", "4i", 0.2863, 0, 0.853], ["Cu", "4i", 0.4038, 0, 0.2142], ["Te", "2a", 0, 0, 0], ["Te", "2d", 0, 0.5, 0.5], ["O", "4i", 0.1737, 0, 0.1423], ["O", "4i", 0.3609, 0, 0.5937], ["O", "8j", 0.0725, 0.2443, 0.9037], ["O", "8j", 0.1019, 0.2684, 0.6335]], "relaxed_in": "vdW-DF3-opt2", "starting_structure": "a calculated one from the Open Quantum Materials Database", "before_relaxation": {"space_group": "C2/m", "cell": {"a": 10.242, "b": 5.714, "c": 10.159, "beta": 108.12}, "sites": [["Ba", "4i", 0.1287, 0, 0.3735], ["Ba", "4i", 0.2848, 0, 0.8555], ["Cu", "4i", 0.4066, 0, 0.2169], ["Te", "2a", 0, 0, 0], ["Te", "2d", 0, 0.5, 0.5], ["O", "4i", 0.1859, 0, 0.1251], ["O", "4i", 0.3626, 0, 0.5949], ["O", "8j", 0.0502, 0.2431, 0.8876], ["O", "8j", 0.1046, 0.2678, 0.6326]]}}, "notes_on_the_results": {"notes": ["Relaxed Ba₂CuTeO₆: space group C2/m, 20 atoms in the primitive cell, 14.30 Å³ per atom, 6.52 g/cm³", "Neighbours: Ba1 has 12 O at 2.62 to 3.33 Å [distorted BaO₁₂ anticuboctahedron]. Ba2 has 11 O at 2.78 to 3.19 Å [1 more O at 3.48 Å]. Cu has 6 O (5 at 1.95 to 2.26 and 1 at 2.62 Å) [CuO₆ octahedron, uneven bonds, angles 70 to 102°]. Te1 and Te2 have 6 O at 1.93 to 1.98 Å [TeO₆ octahedron, angles 85 to 95°]. O1 has 1 Te at 1.93 Å, 1 Cu at 2.26 Å (Te–O–Cu 152°) and 3 Ba (1 at 2.62 and 2 at 2.89 Å). O2 has 1 Te at 1.95 Å, 1 Cu at 2.62 Å and 4 Ba (1 at 2.69, 2 at 2.87 and 1 at 2.97 Å). O3 and O4 have 1 Cu at 1.95 to 2.05 Å, 1 Te at 1.96 to 1.98 Å (Cu–O–Te 88 to 166°) and 4 Ba at 2.78 to 3.33 Å. The shortest Cu–Te distance is 2.78 Å, Ba–Cu 3.41 Å, Ba–Te 3.52 Å and Ba–Ba 3.99 Å.", "DFT ends in this structure both from the starting structure and from a learned potential's guess.", "Formation energy: −1.973 eV per atom, from bcc Ba (space group Im-3m), fcc Cu (space group Fm-3m), trigonal Te (space group P3_121) and O₂ molecules.", "Magnetism: antiferromagnetic, with no net moment. Spins are opposed in all of the Cu–Cu pairs at 5.31 Å and in half at 5.38 Å. The spins form (110) layers 0.9 to 4.0 Å apart, two up and two down. The moments within atomic spheres, whose radii are about 0.4 of each atom's shortest bond and so grow with it, are Cu ±0.52, O3 ±0.03, O4 ±0.09 μB.", "This is the lowest state found from 13 collinear starts. On the structure relaxed from parallel spins, rougher runs with fewer k-points give the states these energies in meV per Cu, by the share of Cu–Cu pairs that are opposed: this order (2/3 at 5.35 Å and all at 5.52 Å), −17.3; 1/3 at 5.35 Å and all at 5.52 Å, −13.3; none at 5.35 Å and all at 5.52 Å, −8.8; 2/3 at 5.35 Å and none at 5.52 Å, −8.7; all at 5.35 Å and all at 5.52 Å, −7.4; parallel, 0. With each relaxed and with the full k-points, this state lies 30 meV per Cu below parallel spins. The list leaves out further states, from −4.8 up.", "Band gap (vdW-DF3-opt2): 0.57 eV, indirect. The least direct gap is 0.64 eV. That is in the zone of the magnetic cell, which is twice as large as the crystal's primitive cell and folds its bands."]}, "run_times": {"this_calculation": ["VASP, vdW-DF3-opt2 single point, 22 runs: from 45 s (20 atoms, 32 k-points, light settings) to 14 min (40 atoms, 50 k-points, spin-polarised) on 32 vCPUs, summing to 1.7 h.", "The learned potential PET-OMat, finite-difference Hessian to precondition DFT's relaxation, 5 runs: from 11 s to 15 s (both of those: 20 atoms) on 4 vCPUs, summing to 67 s.", "VASP, vdW-DF3-opt2 relaxation, 5 runs (spin-polarised): from 4.3 min (20 atoms, 24 k-points, 3 steps) to 34 min (20 atoms, 72 k-points, 9 steps) on 32 vCPUs, summing to 86 min.", "VASP, vdW-DF3-opt2 single point with band energies (40 atoms, 50 k-points, bands at 207 k-points, spin-polarised): 1.7 h on 32 vCPUs (AMD EPYC).", "Together these used 156 vCPU-hours."]}}